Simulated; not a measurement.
{"formula": "Tm2ReB6", "space_group": "Pbam", "property": "optical response and colour of a metal", "method": {"name": "r²SCAN", "program": "our DFT code", "known_error": "In our tests on 21 metals, its reflectance near 633 nm missed the measured one by 4 percentage points in the median, but by 19 to 28 in copper, TiN and AuAl₂, and in an earlier test by 38 in VN."}, "notes": ["The spectrum is that of independent particles, without local fields or spin–orbit coupling. The free electrons' damping isn't calculated, but taken as 0.1 eV. The transitions between bands are smeared by 0.1 eV, and their lifetimes, which would smooth peaks and dips, are left out.", "A reflectance is a flat surface's at normal incidence, and the colour is that of its mirror reflection in daylight. They and ε are means over polarisations. The film is free-standing and has that mean ε, and the sunlight is AM1.5G. The sphere is far smaller than the wavelength, and a value for a range is a mean over photon energy.", "The 4f electrons of Tm are held in the core, so every transition from or to them is missing.", "The lowest plasmon is taken as the first energy at which ε₁ rises through zero with an ε₂ under 2, or under 5 if that zero is sharp. The strongest peak of energy loss can lie far higher. Over 8 eV ε₁ often grazes zero, so the plasmon can be many eV wide, and another zero could have counted. Its energy hasn't been tested against measurement.", "The remaining notes are on the crystal's structure and ground state.", "Tm is calculated as trivalent, with its 4f electrons held in the core, so their moment and levels are left out. Its PAW file is pslibrary's, regenerated with an added f projector that was set by agreement with VASP.", "The ground state's values with spin–orbit coupling are our DFT code's without it, plus the changes that VASP finds in r²SCAN, since our DFT code can't add it with our PAW files that hold 4f electrons in the core."], "values": {"unscreened_plasma_energy_of_free_electrons_eV": 2.4, "least_unscreened_plasma_energy_over_polarisations_eV": 1.35, "polarisation_of_plasmon_and_onset": "along c", "lowest_plasmon_eV": 19.79, "interband_onset_eV": null, "reflectance_percent": {"450 nm": 42, "550 nm": 41, "633 nm": 40, "650 nm": 40}, "permittivity_at_633_nm": {"ε1": 10, "ε2": 13}, "interband_ε2": {"0.5 eV": 21, "0.75 eV": 22, "1 eV": 20, "1.25 eV": 17, "1.5 eV": 12, "2 eV": 12, "3 eV": 13, "5 eV": 9.8}, "colour_CIELAB": {"L*": 70, "a*": -1, "b*": -1, "C*": 1}, "sunlight_absorbed_by_an_opaque_piece_percent": 56, "daylight_through_a_10_nm_film_percent": 32, "width_of_hyperbolic_range_eV": 0.0, "absorption_of_a_small_sphere_in_water_um2_per_um3": {"400 to 700 nm": 10, "700 to 1350 nm": 5.9}, "mean_interband_ε2_from_800_to_2500_nm": 18}, "structure": {"cell": {"a": 9.081, "b": 11.433, "c": 3.63}, "sites": [["Tm", "4g", 0.0572, 0.1301, 0], ["Tm", "4g", 0.1767, 0.414, 0], ["Re", "4g", 0.1385, 0.6794, 0], ["B", "4h", 0.0186, 0.2881, 0.5], ["B", "4h", 0.053, 0.5668, 0.5], ["B", "4h", 0.0996, 0.9722, 0.5], ["B", "4h", 0.1305, 0.8151, 0.5], ["B", "4h", 0.2076, 0.2352, 0.5], ["B", "4h", 0.2502, 0.0809, 0.5]], "relaxed_in": "r²SCAN", "starting_structure": "a calculated one from the Materials Project"}, "ground_state": {"method": "r²SCAN", "program": "our DFT code", "energy_above_hull_meV_per_atom": 0, "magnetic_order_without_4f_moments": "none"}, "notes_on_the_results": {"notes": ["The free electrons' plasma energy is 2.40 eV (1.9 along a, 1.4 along b and 3.4 along c). The plasmon is given for light polarised along c, where the crystal conducts best. That polarisation's ε₁ first rises through zero at 0.73 eV, but with an ε₂ of 18 that is too damped to count as a plasmon. The lowest zero that is sharp, or has little loss, is the plasmon at 19.79 eV.", "For light polarised along c, the ε₂ of the transitions between bands is already over 1 at 0.3 eV, the lowest energy that is looked at, so no onset is given. A clear window, in which it stays under 1 just above the plasmon, is looked for only where the plasmon lies under 5 eV.", "At 633 nm, depending on the polarisation, it reflects 43% along a, 42% along b and 35% along c, a contrast of 8 points.", "The absorption of a small sphere of it in water has no strong, clear peak between 0.5 and 5 eV, but rises to 35 μm² per μm³ by 5 eV. The sphere's plasmon needs ε₁ near −3.5 and a small ε₂.", "From 0.3 eV, the lowest energy that is looked at, to 0.73 eV, ε₁ is negative for one polarisation and positive for another, and that is the widest of several such stretches. But to count as hyperbolic it has to be larger in size than ε₂ in both, and no such range is 0.05 eV wide. Within that stretch it comes nearest at 0.56 eV, where ε is 12 + 30i along a, 15 + 19i along b and −15 + 19i along c."]}, "run_times": {"this_property": ["Our DFT code, r²SCAN single point with independent-particle optics (36 atoms, 162 k-points, 297 bands, k·p interpolation between the k-points): 1.7 min on 16 vCPUs (AMD EPYC)."]}}